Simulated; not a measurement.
{"formula": "MoPt2Ge2Si", "space_group": "Pmc2_1", "property": "optical response and colour of a metal", "method": {"name": "r²SCAN", "program": "dft", "known_error": "In our tests on 21 metals, its reflectance near 633 nm missed the measured one by 4 percentage points in the median, but by 19 to 28 in copper, TiN and AuAl₂, and in an earlier test by 38 in VN."}, "notes": ["The spectrum is that of independent particles, without local fields or spin–orbit coupling. The free electrons' damping isn't calculated, but taken as 0.1 eV. The transitions between bands are smeared by 0.1 eV, and their lifetimes, which would smooth peaks and dips, are left out.", "A reflectance is a flat surface's at normal incidence, and the colour is that of its mirror reflection in daylight. They and ε are means over polarisations. The film is free-standing and has that mean ε, and the sunlight is AM1.5G. The sphere is far smaller than the wavelength, and a value for a range is a mean over photon energy.", "The lowest plasmon is taken as the first energy at which ε₁ rises through zero with an ε₂ under 2, or under 5 if that zero is sharp. The strongest peak of energy loss can lie far higher. Over 8 eV ε₁ often grazes zero, so the plasmon can be many eV wide, and another zero could have counted. Its energy hasn't been tested against measurement."], "values": {"unscreened_plasma_energy_of_free_electrons_eV": 3.47, "least_unscreened_plasma_energy_over_polarisations_eV": 2.57, "polarisation_of_plasmon_and_onset": "along a", "lowest_plasmon_eV": 19.97, "interband_onset_eV": null, "reflectance_percent": {"450 nm": 46, "550 nm": 47, "633 nm": 48, "650 nm": 48}, "permittivity_at_633_nm": {"ε1": 13, "ε2": 19}, "interband_ε2": {"0.5 eV": 17, "0.75 eV": 13, "1 eV": 11, "1.25 eV": 14, "1.5 eV": 17, "2 eV": 19, "3 eV": 17, "5 eV": 14}, "colour_CIELAB": {"L*": 74, "a*": 0, "b*": 1, "C*": 1}, "sunlight_absorbed_by_an_opaque_piece_percent": 52, "daylight_through_a_10_nm_film_percent": 23, "width_of_hyperbolic_range_eV": 0.0, "absorption_of_a_small_sphere_in_water_um2_per_um3": {"400 to 700 nm": 8.9, "700 to 1350 nm": 3.8}, "mean_interband_ε2_from_800_to_2500_nm": 14}, "structure": {"cell": {"a": 3.544, "b": 9.417, "c": 5.591}, "sites": [["Mo", "2a", 0, 0.1015, 0], ["Pt", "2a", 0, 0.2047, 0.4952], ["Pt", "2b", 0.5, 0.4628, 0.4972], ["Ge", "2a", 0, 0.3775, 0.1665], ["Ge", "2b", 0.5, 0.2745, 0.8125], ["Si", "2b", 0.5, 0.0626, 0.326]], "relaxed_in": "r²SCAN", "starting_structure": "a calculated one from the Open Quantum Materials Database"}, "ground_state": {"method": "r²SCAN", "program": "dft", "energy_above_hull_meV_per_atom": 1, "magnetic_order": "none"}, "notes_on_the_results": {"notes": ["The free electrons' plasma energy is 3.47 eV (4.0 along a, 2.6 along b and 3.7 along c). The plasmon is given for light polarised along a, where the crystal conducts best. That polarisation's ε₁ first rises through zero at 0.89 eV, but with an ε₂ of 13 that is too damped to count as a plasmon. The lowest zero that is sharp, or has little loss, is the plasmon at 19.97 eV.", "Up to 8 eV, the mean ε₂ of the transitions between bands has a local peak of 20 at 1.8 eV. For light polarised along a, the ε₂ of the transitions between bands is already over 1 at 0.3 eV, the lowest energy that is looked at, so no onset is given. A clear window, in which it stays under 1 just above the plasmon, is looked for only where the plasmon lies under 5 eV.", "At 633 nm, depending on the polarisation, it reflects 47% along a, 52% along b and 44% along c, a contrast of 8 points.", "Between 0.5 and 5 eV, a small sphere of it in water absorbs with its most prominent peak at 0.86 eV, where its cross-section for each volume is 5.2 μm² per μm³ and ε is −1.4 + 13i for the polarisation that absorbs most. By 5 eV that cross-section has risen further, to 36. The sphere's plasmon needs ε₁ near −3.5 and a small ε₂.", "From 4.44 eV to 5.06 eV, ε₁ is negative for one polarisation and positive for another, and that is the widest of several such stretches. But to count as hyperbolic it has to be larger in size than ε₂ in both, and no such range is 0.05 eV wide. Within that stretch it comes nearest at 4.71 eV, where ε is −1.4 + 16i along a, −0.87 + 13i along b and 1.3 + 16i along c."]}, "run_times": {"this_property": ["r²SCAN single point with independent-particle optics (12 atoms, 324 k-points, 162-point k-mesh for the optics, 170 bands, k·p interpolation between the k-points): 2.7 min on 4 vCPUs (AMD EPYC)."]}}